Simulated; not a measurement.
{"formula": "AgZn2GaSe4", "space_group": "I-42m", "property": "point defect", "of": {"defect": "Mn on Zn's site"}, "method": {"name": "DD-RSH-CAM supercell at one k-point, with the atoms held where r²SCAN left them after a search in PBEsol, and corrected for its size", "program": "VASP 6.6.1, with our DFT code for the band gap and the permittivities, and pydefect 0.10.1 for the correction", "known_error": "Only four levels of V to Ni in semiconductors were checked, which were 0.5 eV from measured ones on average and up to 1.2."}, "notes": ["Charges from +3 to −1 were calculated, in a supercell of 48 atoms whose images lie 10.8 Å apart. There, at one mean-value k-point, away from Γ, VASP relaxed 26 defect structures with PBEsol, and then, with r²SCAN, the best at each charge that the defect held. A relaxation stops, often at its first step in the second functional, once it is predicted to gain under 4 meV more in the first or 8 meV in the second, and that gain is counted. One that runs out of steps may have up to 50 meV left. The size correction (after Kumagai and Oba) uses a static permittivity of 10.0 to 10.1 by axis.", "VASP then ran DD-RSH-CAM on four of the defect's structures and on the perfect cell, with the atoms held. Those are the states that were stable in r²SCAN or might become so, with any other spin that lay lowest in PBEsol but that neither of the two could hold, and the hybrid hasn't tested any other charge. The valence-band top is the perfect cell's highest level, moved by r²SCAN's step from its k-point to the true top, and the gap of 2.4 eV is DD-RSH-CAM's by our DFT code. DD-RSH-CAM's share of exact exchange falls from 100% at short range to 14% at long range, which is the inverse of the crystal's electronic permittivity, and is half way between at 0.4 Å.", "The remaining notes are on the crystal's structure and ground state.", "r²SCAN puts Cu's and Ag's filled d levels too high, so such a compound's gap is typically 0.6 to 1.1 eV too narrow, and can close."], "caution": "Some of these results are doubtful; see the notes after them.", "values": {"stable_charges": null, "transition_levels": null}, "structure": {"cell": {"a": 5.823, "c": 11.212}, "sites": [["Ag", "2a", 0, 0, 0], ["Zn", "4d", 0, 0.5, 0.25], ["Ga", "2b", 0, 0, 0.5], ["Se", "8i", 0.2346, 0.2346, 0.3707]], "relaxed_in": "r²SCAN", "starting_structure": "a calculated one from the Materials Project"}, "ground_state": {"method": "r²SCAN", "program": "our DFT code", "energy_above_hull_meV_per_atom": 9, "magnetic_order": "none"}, "notes_on_the_results": {"notes": ["Its levels in DD-RSH-CAM aren't settled, since at a charge of +1 a carrier has a wide orbital, which in so small a cell gains up to 0.2 eV too much by exchange with itself.", "Counting from the valence-band top, the study from r²SCAN's energies, in HSE06's gap of 1.8 eV, has no level in the gap.", "These further numbers aren't settled. By DD-RSH-CAM's own states, at +3, +2, +1 and 0, (+1/0) lies 0.01 eV above the valence-band top. The energy of so spread a hole depends on the cell. At its one k-point, the perfect crystal's highest filled level lies 0.15 eV below the valence-band top, and the hole gains up to 0.25 eV by exchange with itself.", "The remaining notes are on the crystal's structure and ground state.", "Learned potentials relaxed some other structures of this formula and put them higher, and DFT didn't calculate them, so one may still be lower."]}, "run_times": {"this_property": ["Our DFT code, r²SCAN DFPT permittivity and Born charges with their ground state (8 atoms, 147 k-points, 8×8×8 k-mesh for the density and further k-points of its own for the field's response): 54 s on 16 vCPUs (AMD EPYC).", "Our DFT code, RPA@r²SCAN dielectric matrix at one q-point with its ground state (8 atoms, 4 k-points, 793 empty bands, 150 eV screening cutoff): 17 s on 16 vCPUs (AMD EPYC).", "Our DFT code, DD-RSH-CAM single point (8 atoms, 75 k-points): 33 s on 16 vCPUs (AMD EPYC).", "Our DFT code, r²SCAN single point (8 atoms, 75 k-points): 5 s on 4 vCPUs (Intel Xeon 6975P-C).", "Our DFT code, HSE06 single point (8 atoms, 75 k-points): 35 s on 16 vCPUs (AMD EPYC).", "Our DFT code, r²SCAN single point with band energies (8 atoms, 5×5×5 k-mesh, bands at 4 k-points): 9 s on 4 vCPUs (AMD EPYC).", "Our DFT code, r²SCAN DFPT Γ-point phonons, permittivity and Born charges with their ground state (8 atoms, 147 k-points, 8×8×8 k-mesh for the density and further k-points of its own for the field's response): 74 s on 16 vCPUs (AMD EPYC).", "pydefect, finite-size charge corrections, 30 runs: 2 to 3 s each on 4 vCPUs, summing to 65 s.", "Its runs, timed or not, include those on the perfect crystal, and the semilocal search for the defect's structures."]}}